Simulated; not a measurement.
{"fragment": "CH3CHI", "formula": "C2H4I", "face": "Ru(0001)", "about": "Part of a network of reactions for the thermal atomic layer deposition of Ru on itself. The slab was cut from the crystal at rev-vdW-DF2's lattice (a = 2.711, c = 4.276 Å), and is 6.4 Å thick, with its lowest 50% of atoms held. In rev-vdW-DF2's tests of this slab with Cl, CO and an adatom, a finer k-mesh than the energies' moved an energy of adsorption by up to 0.01 eV (0.5%), a wider cell (where the site was the same) by 0.01 eV (0.6%), and more held layers by 0.07 eV (3.3%), where the percentages are of those energies' mean size.", "method": "Plane-wave PAW DFT. rev-vdW-DF2 made the structures and vibrations, from starts that learned potentials proposed, and r²SCAN+rVV10, optB88-vdW and RPBE are single points on those structures. optB88-vdW is close kin to rev-vdW-DF2, so their agreement shows little, and RPBE has no dispersion, so it binds large fragments too weakly. A star marks what is adsorbed. Each fragment is alone in its cell on a clean face, where a film that grows is crowded and rough. Energies are electronic, with no zero-point energy unless they say so. The slab is Ru64, with its lowest 32 atoms held, in a cell of 1.02 nm² by 25 Å, with a dipole correction. Its k-mesh is 2×2 shifted for structures and 3×3 shifted for energies, which are extrapolated from a Gaussian smearing of 0.2 eV. Each energy had a search for lower electronic states. rev-vdW-DF2's also tested for a magnet, and the other methods have spin only where it found one. Free molecules and solids were relaxed in rev-vdW-DF2 too, in cells and meshes of their own, and each method has one cutoff for them and the slab. Atoms count as bonded within 1.22 times the sum of their covalent radii plus 0.1 Å, and hollows of different stacking aren't told apart. Wavenumbers are with the slab held still, so by the reduced mass the stretch of a bond to one of its atoms is too low, by up to about half where that atom is much the lighter.", "search": "The learned potential PET-MAD relaxed 112 starts, which were made by docking it at random sites. It then tried 64 changes to the lowest. Another learned potential relaxed 144 more starts. DFT relaxed 3 of the proposed structures.", "known_errors": ["Against 9 binding energies of H, O and small molecules on Ru, Rh and Ir, derived from measurements, the mean absolute error was 0.33 eV (29% of the mean size) in rev-vdW-DF2, 0.49 (43%) in r²SCAN+rVV10, 0.33 (29%) in optB88-vdW and 0.29 (25%) in RPBE. In rev-vdW-DF2, all of them were too strong. RPBE's error is mostly that of NH₃ and two alkanes, which it binds too weakly or not at all. In rev-vdW-DF2, 7 differences between them of over 0.2 eV (0.61 on average) were 25% off, and 100% had the right sign. So rev-vdW-DF2 missed our pass mark (0.2 eV and 25%, with differences under 50% off and 85% right in sign). Trends between faces are barely tested. No measured case had a halogen, a precursor or a large ligand, or was on Mo or a compound.", "A random 75 early fragments were searched again, about three times as hard and from another seed. In rev-vdW-DF2 that found a state over 0.1 eV lower (3% of a mean formation energy) in 6 of them, by at most 0.8 eV. The larger ones among them had had about 50 to 65 starts on PET-MAD, where later ones have 112."], "first_starts_that_became_something_else_on_PET-MAD": {"CH3CH* + I*": 109}, "formation_energy_eV": {"reaction": "2 CH4(g) + HI(g) → CH3CHI* + 2.5 H2(g)", "rev-vdW-DF2": 1.88, "r²SCAN+rVV10": 1.93, "optB88-vdW": 2.0, "RPBE": 3.33, "range": "1.45 eV, 63% of their mean size (0.12 eV without RPBE)", "signs": "agree"}, "in_rev-vdW-DF2": {"bonded": "C to 1 Ru; H to 1 Ru (×2); I to 3 Ru", "bonds_to_the_slab_Å": {"C1–Ru(s)": [2.42], "H2–Ru(s)": [1.93], "H4–Ru(s)": [1.93], "I7–Ru(s)": [2.72, 2.73, 3.12]}, "own_bonds_Å": {"C1–H2": 1.21, "C1–H3": 1.1, "C1–H4": 1.22, "C1–C5": 1.4, "C5–H6": 1.09, "C5–I7": 2.1}, "bader_charge_e": 0.05, "bader_charges_e": {"C1": -0.1, "H2": 0.01, "H3": 0.07, "H4": 0.01, "C5": -0.31, "H6": 0.08, "I7": 0.28}, "work_function_eV": {"clean": 5.3, "with_it": 4.32}, "d_band_centre_of_the_bonded_atoms_when_clean_eV": -1.46, "largest_move_of_a_slab_atom_Å": 0.08, "wavenumbers_cm-1": "54 61 74 115 181 195 263 352 465 586 862 980 1039 1127 1187 1262 1420 1622 1820 3013 3127", "poses_and_their_eV_above_it_on_the_structures_mesh": [["H to 1 Ru; I to 3 Ru", -0.01], ["C to 1 Ru; H to 1 Ru (×2); I to 3 Ru", 0.0]], "structure_Å": "C1 0.00 0.00 2.48; H2 0.50 -0.81 1.73; H3 0.84 0.50 2.97; H4 -0.46 0.84 1.72; C5 -0.97 -0.56 3.32; H6 -0.99 -0.53 4.41; I7 -2.58 -1.51 2.36; Ru(s) -0.18 -0.11 0.07; Ru(s) -4.34 -2.51 -0.01; Ru(s) -1.58 -2.50 0.04; Ru(s) -2.96 -0.13 0.04"}, "doubts": ["Some of these results are doubtful; see the notes after them."], "notes_on_the_results": {"doubts": ["In DFT 1 of its 3 starts didn't stay whole, and the lowest of those became CH3CH* + I*, so this minimum may be a high and short-lived one, whose energy is no guide to how strongly the face binds it."]}, "run_times": ["a search for a fragment's poses with the learned potential PET-MAD (71 atoms): 706 s on 16 vCPUs (AMD EPYC).", "relaxations with a learned potential, and not DFT (71 atoms): 11 s on one shared H100.", "rev-vdW-DF2 relaxation of a slab, 4 runs (64 to 71 atoms): 29 to 389 s each on 16 vCPUs (AMD EPYC, AMD EPYC 9755).", "rev-vdW-DF2 single point on a slab, with a search for lower electronic states, 4 runs (64 to 71 atoms): 18 to 420 s each on 16 vCPUs (AMD EPYC).", "r²SCAN+rVV10 single point on a slab, with a search for lower electronic states, 2 runs (64 to 71 atoms): 115 to 216 s each on 16 vCPUs (AMD EPYC).", "optB88-vdW single point on a slab, with a search for lower electronic states, 2 runs (64 to 71 atoms): 35 to 67 s each on 16 vCPUs (AMD EPYC).", "RPBE single point on a slab, with a search for lower electronic states, 2 runs (64 to 71 atoms): 31 to 55 s each on 16 vCPUs (AMD EPYC).", "rev-vdW-DF2 force constants of an adsorbate by finite differences in the DFT code, 2 runs (71 atoms): 383 to 525 s each on 16 vCPUs (AMD EPYC)."]}